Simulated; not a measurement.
{"formula": "CaMn4O8", "space_group": "C2/m", "property": "band gap and magnetic moments under pressure", "method": {"name": "r²SCAN+U (U = 1.7 eV on Mn), from cells of slightly less and more volume with the shape and atoms relaxed, at 0 K", "program": "dft", "known_error": "In our tests of r²SCAN on nine mostly stiff crystals without moments, the gap's dE/d ln V was on average 1.0 eV from the measured one and its dE/dP 7 meV per GPa, though a soft crystal's error per GPa can be many times that, and those tests say nothing of a magnet's slopes."}, "notes": ["The remaining notes are on the crystal's structure and ground state.", "In our tests on oxides, the gap in r²SCAN with a U missed measured ones by 0.5 eV on average, and was about as often too wide as too narrow.", "r²SCAN+U can choose the wrong magnetic order, or give one to a crystal that really has none."], "caution": "Some of these results are doubtful; see the notes after them.", "structure": {"cell": {"a": 10.62, "b": 5.68, "c": 7.36, "beta": 130.17}, "sites": [["Ca", "2a", 0, 0, 0], ["Mn", "4h", 0, 0.2516, 0.5], ["Mn", "4i", 0.2616, 0, 0.5206], ["O", "4i", 0.0238, 0, 0.3476], ["O", "4i", 0.4859, 0, 0.6629], ["O", "8j", 0.2235, 0.2387, 0.306]], "relaxed_in": "r²SCAN+U (U = 1.7 eV on Mn)", "starting_structure": "a calculated one from the Alexandria database"}, "values": {"gap_slope_with_pressure_meV_per_GPa": -31.8, "gap_slope_with_log_volume_eV": 2.47, "least_direct_gap_slope_with_log_volume_eV": 0.75, "log_moment_slope_with_log_volume": 0.18, "hydrostatic_bulk_modulus_GPa": 77.8}, "ground_state": {"method": "r²SCAN+U", "program": "dft", "energy_above_hull_meV_per_atom": 38, "band_gap_eV": 1.29, "magnetic_order": "ferromagnetic", "kind_of_order_is_decided_in_this_method": false}, "notes_on_the_results": {"notes": ["With 2% less and more volume (steps of 0.02 in ln V), and the shape and atoms relaxed, in the same magnetic order, the pressure changes by +1.64 and −1.48 GPa, which is a bulk modulus of 77.8 GPa. Each 1% of volume changes a by 0.30%, b by 0.14% and c by 0.50%, and the angles too.", "The r²SCAN+U gap changes by −50 meV when squeezed and by +49 meV when stretched, so dE/d ln V is 2.47 eV and dE/dP is −31.8 meV per GPa.", "The least direct gap changes by −16 meV when squeezed and by +14 meV when stretched, so its dE/d ln V is 0.75 eV and its dE/dP is −9.6 meV per GPa.", "The integral of the spin density's size, which is 1.14 μB per atom, changes by −0.36% when squeezed and by +0.36% when stretched, so d ln m/d ln V is 0.18. The net moment doesn't change.", "A slope of under 1 eV in the volume is within the method's error, so even its sign is unsure.", "The remaining notes are on the crystal's structure and ground state.", "The magnetic order is undecided, since the lowest states are too close to rank with confidence.", "The gap depends on the order: in r²SCAN+U and on the same k-points, another state, with opposed spins and no net moment, has a gap that is 0.11 eV wider."]}, "run_times": {"this_property": ["r²SCAN+U relaxation in a fixed cell, 7 runs (13 atoms, 245 k-points, spin-polarised): from 20 s (2 steps) to 42 s (4 steps) on 16 vCPUs (AMD EPYC), summing to 3.5 min.", "r²SCAN+U single point with band energies, 3 runs (13 atoms, 245 k-points, spin-polarised): from 18 s to 23 s (both of those: bands at 75 k-points) on 16 vCPUs (AMD EPYC), summing to 61 s.", "Together these used 72 vCPU-minutes."]}}